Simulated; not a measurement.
{"formula": "CdZn3S4", "space_group": "P-43m", "property": "Raman spectrum", "method": {"name": "harmonic modes at Γ, from force constants, Born charges and Raman tensors by perturbation theory in r²SCAN, with Placzek's formula for a powder's areas at 532 nm and 300 K, off resonance", "program": "The DFT code, with our own scripts for the modes, their symmetries and their areas", "known_error": "In our tests on 40 insulators, half of 110 measured Raman lines were met within 1.4%, and nine in ten within 7%; the line of largest area was the one that is measured strongest in 8 of 10 crystals (whose spectra we took from memory), and no efficiency was set against a measured one."}, "notes": ["Strongest means of largest area. Widths aren't calculated, and a narrow line may stand taller.", "Only a few kinds of bond are examined in naming a mode's motion, so it may also stretch others.", "Polar modes are given at their transverse frequencies, with only the Raman area that is scattered within about 15 cm⁻¹ of those. Their longitudinal and oblique waves scatter at other frequencies, and are left out of the lines, the total and the shares.", "The remaining notes are on the crystal's structure and ground state.", "The gap in r²SCAN is typically 20 to 30% too narrow, by our tests."], "caution": "Some of these results are doubtful; see the notes after them.", "values": {"lines_allowed_by_symmetry": 6, "strongest_line_cm-1": 71, "strongest_line_percent_of_area": 42, "strongest_line_efficiency_1e-9_per_cm_per_sr": 78, "total_efficiency_1e-9_per_cm_per_sr": 190, "lines": [{"frequency_cm-1": 71, "symmetry": "T2", "area_percent_of_strongest": 100, "kinetic_energy_and_motion": "Cd 49%, Zn 35%, S 15%"}, {"frequency_cm-1": 196, "symmetry": "T2", "area_percent_of_strongest": 1, "kinetic_energy_and_motion": "Zn 85%"}, {"frequency_cm-1": 259, "symmetry": "T2", "area_percent_of_strongest": 59, "kinetic_energy_and_motion": "S 69%, Zn 26%; stretches Zn–S"}, {"frequency_cm-1": 304, "symmetry": "T2", "area_percent_of_strongest": 17, "kinetic_energy_and_motion": "S 85%"}, {"frequency_cm-1": 311, "symmetry": "E", "area_percent_of_strongest": "<1", "kinetic_energy_and_motion": "S 100%; stretches Zn–S"}, {"frequency_cm-1": 324, "symmetry": "A1", "area_percent_of_strongest": 61, "kinetic_energy_and_motion": "S 100%; stretches Cd–S"}], "optical_modes_by_where_symmetry_allows_them": {"Raman": "A1 + E", "Raman and infrared": "4T2", "neither Raman nor infrared": "2T1"}, "mean_electronic_permittivity": 5.46}, "structure": {"cell": {"a": 5.511}, "sites": [["Cd", "1a", 0, 0, 0], ["Zn", "3c", 0, 0.5, 0.5], ["S", "4e", 0.2625, 0.2625, 0.2625]], "relaxed_in": "r²SCAN", "starting_structure": "a calculated one from the Materials Project"}, "ground_state": {"method": "r²SCAN", "program": "dft", "energy_above_hull_meV_per_atom": 18, "magnetic_order": "none"}, "notes_on_the_results": {"notes": ["With a least direct gap of only 2.29 eV in r²SCAN, the Raman strengths are rough, and in our test a gap of 1.2 eV gave ZnO the wrong strongest line. They grow fast as a gap narrows, so any error in the gap shows in them, and a laser of 2.33 eV that is near the real gap, or above it, gives other strengths, by resonance.", "A separate calculation of its harmonic spectrum, by frozen waves, found no imaginary mode at its own wavevectors."]}, "run_times": {"this_property": ["r²SCAN DFPT Γ-point phonons, permittivity and Born charges with their ground state (8 atoms, 5×5×5 k-mesh, further k-points of its own for the field's response): 16 s on 16 vCPUs (AMD EPYC).", "r²SCAN DFPT Raman tensors and χ⁽²⁾ with their ground state (8 atoms, 4×4×4 k-mesh, 6×6×6 k-mesh for the density and further k-points of its own for the field's response): 80 s on 16 vCPUs (AMD EPYC).", "Together these used 26 vCPU-minutes."]}}